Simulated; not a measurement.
{"formula": "Bi2ScO4I", "space_group": "P4/mmm", "property": "refractive index and optical absorption", "method": {"name": "r²SCAN by independent particles, moved to HSE06's gap, without excitons, local fields, phonons or spin–orbit coupling", "program": "dft", "known_error": "In our tests on 54 crystals with direct gaps over 1.2 eV, it missed the refractive index measured below the gap by 3% on average, while Abbe numbers were about a quarter too high, and absorption near the edge was often only half the measured."}, "notes": ["The onsets share the error of HSE06's gap. In our tests on 56 compounds of Tl, Pb or Bi, HSE06 without spin–orbit coupling missed the measured gap by 0.5 eV on average, and was usually too wide.", "The remaining notes are on the crystal's structure and ground state.", "The gap in r²SCAN is typically 20 to 30% too narrow, by our tests.", "With spin–orbit coupling a gap in r²SCAN is usually too narrow, so it needn't be nearer the real one than the gap without."], "caution": "Some of these results are doubtful; see the notes after them.", "values": {"refractive_index_at_long_wavelengths": 2.47, "electronic_permittivity": 6.09, "refractive_index_at_589_nm": 2.61, "refractive_index_at_589_nm_by_polarisation": {"across c": 2.62, "along c": 2.6}, "birefringence_at_long_wavelengths": 0.02, "birefringence_at_589_nm": 0.019, "abbe_number": null, "onset_of_direct_absorption_at_1_per_μm_eV": 2.95, "onset_above_band_gap_eV": 0.61, "onset_of_direct_absorption_at_10_per_μm_eV": 3.63, "direct_absorption_at_589_nm_per_μm": 0, "efficiency_of_an_ideal_solar_cell_0.5_μm_thick_by_direct_absorption_percent": 3.9}, "structure": {"cell": {"a": 3.813, "c": 9.644}, "sites": [["Bi", "2g", 0, 0, 0.2492], ["Sc", "1c", 0.5, 0.5, 0], ["O", "4i", 0, 0.5, 0.1319], ["I", "1d", 0.5, 0.5, 0.5]], "relaxed_in": "r²SCAN", "starting_structure": "a calculated one from the Open Quantum Materials Database"}, "ground_state": {"method": "r²SCAN", "program": "dft", "energy_above_hull_meV_per_atom": 56, "magnetic_order": "none"}, "notes_on_the_results": {"notes": ["Every transition is moved up by 0.45 eV, which makes the least direct gap 2.91 eV, as in HSE06. The band gap in HSE06 is 2.34 eV, and without phonons nothing is absorbed between the two.", "The transition across r²SCAN's least direct gap, at Γ, is allowed: its Kane energy 2|p|²/m is 4.61 eV, as a mean over polarisations (6.9 across c and 0.00 along c). That is summed over the 2 transitions within about 0.03 eV of the lowest. Another strong transition lies only 0.06 eV higher, and isn't counted.", "The polarisations' onsets lie close together: their spread, from where one reaches 1 per μm to where all do, is 0.07 eV.", "Up to 10 eV, the mean ε₂, smoothed by 0.1 eV, has a peak of 12 at 6.0 eV.", "The mean index rises by 0.1274 from 656 to 486 nm, for an Abbe number of 12.7, which doesn't count, since with phonons the crystal would absorb some of that light across its indirect gap.", "Sunlight (AM1.5G) offers 8.4 mA/cm² above the band gap of 2.34 eV, of which a film 500 nm thick on a mirror, with no reflection at its front, absorbs 2.1 by direct transitions. With only the radiative loss of a perfect absorber with that gap, a film's efficiency would be 3.9%. With so indirect a gap a real film also absorbs with a phonon's help, as silicon does, and could be far more efficient.", "Spin–orbit coupling, which is left out, narrows the least direct gap by 0.76 eV, and may move the onsets by as much. A solar cell's efficiency could be far from this one."]}, "run_times": {"this_property": ["HSE06 single point with band energies (8 atoms, 72 k-points, bands at 3 k-points): 12 s on 16 vCPUs (Intel Xeon).", "r²SCAN single point with independent-particle optics (8 atoms, 128 k-points, 75 bands, k·p interpolation between the k-points): 45 s on 4 vCPUs (Intel Xeon).", "r²SCAN single point with independent-particle optics (8 atoms, 128 k-points, 1 k-point for the optics, 18 empty bands): 13 s on 4 vCPUs (Intel Xeon).", "Together these used 7.1 vCPU-minutes."]}}